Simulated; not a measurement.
{"formula": "Li8N2Te", "space_group": "I4_1md", "property": "point defect", "of": {"defect": "C on N's site"}, "method": {"name": "r²SCAN supercell at one k-point, searched from several starting structures in PBEsol, corrected for its size, and set against HSE06's band edges", "program": "VASP 6.6.1, with our DFT code for the band edges and the permittivity, and pydefect 0.10.1 for the correction", "known_error": "Twenty-four acceptors' levels were 0.26 eV from measured ones on average, and mostly too deep; formation energies were 0.5 eV off for Schottky and Frenkel pairs, nearly all in halides, and a like calculation of neutral oxygen vacancies was 0.8 eV off."}, "notes": ["Charges from +1 to −1 were calculated, in a supercell of 88 atoms whose images lie 10.1 Å apart. There, at one mean-value k-point, away from Γ, VASP relaxed ten defect structures with PBEsol, and then, with r²SCAN, the best at each charge that the defect held. A relaxation stops, often at its first step in the second functional, once it is predicted to gain under 4 meV more in the first or 8 meV in the second, and that gain is counted. One that runs out of steps may have up to 50 meV left. The size correction (after Kumagai and Oba) uses a static permittivity of 14.9 to 15.2 by axis.", "N₂ is taken as no richer than at 1000 K and 1 bar, and all else is at 0 K.", "Each charge's spin was chosen at a k-point that splits degenerate levels, and in PBEsol unless another came close there, so a higher one may be the true one. Only the nearest neighbours are listed, so longer bonds may be left out. HSE06 often makes so wide a gap too narrow, by a few tenths of an eV or, in the widest, by over 2 eV, so levels may lie further from one edge or both than is given, and one just inside the true gap may be missed. The edges' error also passes into the formation energies of charged states, and of those with a shallow or localised carrier.", "The remaining notes are on the crystal's structure and ground state.", "The gap in r²SCAN is typically 20 to 30% too narrow, by our tests."], "structure": {"cell": {"a": 7.167, "c": 10.191}, "sites": [["Li", "4a", 0, 0, 0], ["Li", "4a", 0, 0, 0.4178], ["Li", "8b", 0, 0.1542, 0.1845], ["Li", "16c", 0.1861, 0.2456, 0.5476], ["N", "8b", 0, 0.269, 0.3759], ["Te", "4a", 0, 0, 0.7296]], "relaxed_in": "r²SCAN", "starting_structure": "a calculated one from the Materials Project"}, "values": {"host_band_gap_eV": 3.39, "stable_charges": [1, 0, -1], "transition_levels": [{"charges": "+1/0", "above_valence_band_eV": 0.77, "below_conduction_band_eV": 2.62}, {"charges": "0/-1", "above_valence_band_eV": 1.96, "below_conduction_band_eV": 1.43}], "formation_energy_with_fermi_level_at_valence_band_top_eV": {"+1": 1.21, "0": 1.98, "-1": 3.94}, "formation_energy_with_fermi_level_in_mid_gap_eV": 1.98, "growth_for_these_energies": {"favours_the_defect": "most", "chemical_potentials_from_elements_at_0_K_eV": {"C": -0.24, "N": -1.92}, "in_equilibrium_with": ["elemental Li", "solid Li₂Te from the Materials Project", "solid Li₄C₃ from OQMD"]}, "unpaired_electrons": {"+1": 2, "0": 1, "-1": 0}, "capture_of_a_carrier": {"charge_before": -1, "captures": "hole", "zero_phonon_line_eV": 1.96, "relaxation_energy_eV": 0.56, "mean_phonon_energy_meV": 66, "huang_rhys_factor": 8.6, "classical_barrier_to_nonradiative_capture_eV": 0.86, "emission_peak_if_radiative_eV": 1.39, "emission_width_at_300_K_eV": 0.49}}, "ground_state": {"method": "r²SCAN", "program": "our DFT code", "energy_above_hull_meV_per_atom": 0, "magnetic_order": "none"}, "notes_on_the_results": {"notes": ["Aligned by the mean electrostatic potential, HSE06's valence-band top lies 0.53 eV below r²SCAN's, and its conduction-band bottom 0.10 eV below r²SCAN's, whose gap is 2.96 eV with the supercell's settings. These values leave out spin–orbit coupling, which narrows the ground state's gap by 0.04 eV. Unless it is said below, a deep level stays put while those edges move, so its depth changes by that edge's shift.", "At a charge of −1, it has 9 Li at 2.02 to 2.18 Å, where N had 9 Li at 1.97 to 2.21 Å. At a charge of 0, with one unpaired electron and 58% of the atoms' spin on one C, it has 9 Li at 2.06 to 2.34 Å, where N had 9 Li at 1.97 to 2.21 Å. At a charge of +1, with two unpaired electrons and 56% of the atoms' spin on one C, it has 9 Li at 2.10 to 2.51 Å, where N had 9 Li at 1.97 to 2.21 Å.", "At a charge of −1 the defect can capture a hole from the valence-band top, which frees 1.96 eV. The atoms then move, by 2.2 amu^½ Å in mass-weighted distance, and give 0.56 eV to phonons, so the emission peaks at 1.39 eV. Of that relaxation, 0.23 eV is the correction for the cell's size, mostly for the ions' polarisation beyond it. The motion and its forces are only those within the cell. By the forces that set off that motion, the phonons' mean energy is 66 meV, and so the Huang–Rhys factor is 8.6. That makes the band 0.45 eV wide at half its height in the cold, and 0.49 eV at 300 K. The two states' parabolas cross 0.86 eV up, which is the classical barrier to capture without light. Any error in HSE06's gap passes into these energies. Stiff modes rule the phonons' mean energy, so the Huang–Rhys factor is a lower bound. The hole is taken from its band's edge, though by this method it first traps itself in this crystal, by perhaps 0.24 eV, which would lower the zero-phonon line by as much. In our tests in GaN, this method's emission peaks were 0.15 to 0.9 eV too low."]}, "run_times": {"this_property": ["Our DFT code, r²SCAN single point (22 atoms, 75 k-points): 12 s on 4 vCPUs (AMD EPYC).", "Our DFT code, HSE06 single point with band energies (22 atoms, 75 k-points, bands at 4 k-points): 1.8 min on 16 vCPUs (AMD EPYC).", "Our DFT code, r²SCAN single point with band energies (22 atoms, 75 k-points, bands at 4 k-points): 11 s on 4 vCPUs (AMD EPYC).", "Our DFT code, r²SCAN DFPT Γ-point phonons, permittivity and Born charges with their ground state (22 atoms, 75 k-points, further k-points of its own for the field's response): 39 s on 16 vCPUs (AMD EPYC).", "pydefect, finite-size charge corrections, 10 runs: 2 to 3 s each on 4 vCPUs (AMD EPYC), summing to 23 s.", "Its runs, timed or not, include those on the perfect crystal, and any on an element, but not those behind its hull of competing phases."]}}